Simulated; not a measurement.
{"formula": "Ca2Nb2O7", "space_group": "C2/m", "property": "electric field gradients and quadrupole couplings", "method": {"name": "r²SCAN", "program": "dft", "known_error": "In our tests on 74 crystals, 83 quadrupole couplings of various elements lay typically 10% from the measured ones, and within 25% four times in five, though small ones can be far off."}, "notes": ["The gradients are for atoms at rest. Vzz is the tensor's principal value of largest size. A coupling is the size of eQVzz/h, for the isotope's tabulated quadrupole moment Q (Stone, IAEA, INDC(NDS)-0833, 2021). A site's number counts its element's sites in the structure's order.", "The remaining notes are on the crystal's structure and ground state.", "In a wide-gap oxide of Ti, V, Nb, Ta, Mo or W, the gap in r²SCAN is typically 0 to 15% below the measured edge of absorption, by our tests."], "structure": {"cell": {"a": 6.793, "b": 9.64, "c": 5.471, "beta": 101.02}, "sites": [["Ca", "4g", 0, 0.312, 0], ["Nb", "4i", 0.2532, 0, 0.3938], ["O", "2c", 0, 0, 0.5], ["O", "4i", 0.4321, 0, 0.7093], ["O", "8j", 0.2298, 0.1592, 0.2078]], "relaxed_in": "r²SCAN", "starting_structure": "a calculated one from the Alexandria database"}, "values": {"sites": {"Ca": {"Vzz_1e21_V_per_m2": -1.55, "asymmetry": 0.79, "isotope": "43Ca", "quadrupole_coupling_size_MHz": 1.53, "highest_NQR_line_MHz": 0.305}, "Nb": {"Vzz_1e21_V_per_m2": 6.3, "asymmetry": 0.47, "Vzz_axis": "towards a neighbouring O", "isotope": "93Nb", "quadrupole_coupling_size_MHz": 48.7, "highest_NQR_line_MHz": 7.97}, "O1": {"Vzz_1e21_V_per_m2": 1.82, "asymmetry": 0.65, "isotope": "17O", "quadrupole_coupling_size_MHz": 1.13, "highest_NQR_line_MHz": 0.316}, "O2": {"Vzz_1e21_V_per_m2": -1.75, "asymmetry": 0.11, "isotope": "17O", "quadrupole_coupling_size_MHz": 1.08, "highest_NQR_line_MHz": 0.324}, "O3": {"Vzz_1e21_V_per_m2": 0.83, "asymmetry": 0.29, "isotope": "17O", "quadrupole_coupling_size_MHz": 0.512, "highest_NQR_line_MHz": 0.151}}}, "ground_state": {"method": "r²SCAN", "program": "dft", "energy_above_hull_meV_per_atom": 30, "magnetic_order": "none"}, "notes_on_the_results": {"notes": ["By Löwdin's projections, Nb's d orbitals hold 3.10 electrons, and dxy + dx²−y² − (dxz + dyz)/2 − dz² is +0.17, with z along the axis of Vzz. These counts move charge from anions to cations, so they compare only between sites with like neighbours, and to about 0.03 electron. A positive imbalance makes Vzz more positive, but uneven p orbitals, which aren't counted, often outweigh it.", "The remaining notes are on the crystal's structure and ground state.", "The crystal lies 30 meV per atom above another structure of this formula, in space group Pna2_1."]}, "run_times": {"this_property": ["r²SCAN single point with electric field gradients (11 atoms, 240 k-points): 18 s on 4 vCPUs (Intel Xeon).", "r²SCAN single point (11 atoms, 240 k-points): 19 s on 4 vCPUs (AMD EPYC).", "Together these used 2.5 vCPU-minutes."]}}